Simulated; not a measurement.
{"formula": "BaCa11", "space_group": "P6/mmm", "property": "magnetic moments under pressure", "method": {"name": "r²SCAN, from cells of slightly less and more volume with the shape and atoms relaxed, at 0 K", "program": "dft", "known_error": "In our tests of r²SCAN on three strongly magnetic metals, the net moment's fall with pressure was within 12% of the measured one in two of them, but three times too small in YFe₂, and in 29 crystals whose d ln m/d ln V was 1 or more, another meta-GGA found no magnetic order in half, and typically differed by a factor of two in the rest."}, "caution": "Some of these results are doubtful; see the notes after them.", "values": {"log_moment_slope_with_log_volume": 0.61, "hydrostatic_bulk_modulus_GPa": 15.9}, "structure": {"cell": {"a": 12.742, "c": 3.887}, "sites": [["Ba", "1a", 0, 0, 0], ["Ca", "2c", "1/3", "2/3", 0], ["Ca", "3f", 0.5, 0, 0], ["Ca", "6m", 0.1782, 0.3564, 0.5]], "relaxed_in": "r²SCAN", "starting_structure": "a calculated one from the Alexandria database"}, "ground_state": {"method": "r²SCAN", "program": "dft", "energy_above_hull_meV_per_atom": 29, "magnetic_order": "antiferromagnetic"}, "notes_on_the_results": {"notes": ["With 2% less and more volume (steps of 0.02 in ln V), and the shape and atoms relaxed, in the same magnetic order, the pressure changes by +0.33 and −0.31 GPa, which is a bulk modulus of 15.9 GPa. Each 1% of volume changes a by 0.31% and c by 0.38%.", "The integral of the spin density's size, which is 0.36 μB per atom, changes by −1.40% when squeezed and by +1.05% when stretched, so d ln m/d ln V is 0.61.", "Its elastic constants didn't settle whether the structure is mechanically stable, and these results are for it with its symmetry kept.", "The remaining notes are on the crystal's structure and ground state.", "DFT often gives a metal weak moments that the real one lacks, so this one's may not be real."]}, "run_times": {"this_property": ["r²SCAN relaxation in a fixed cell, 8 runs (24 atoms, 96 k-points, spin-polarised): from 2.7 min (1 step) to 5.5 min (3 steps) on 16 vCPUs (AMD EPYC), summing to 31 min."]}}